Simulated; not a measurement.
{"formula": "Co2NiGa", "space_group": "Cmcm", "property": "Bader charges", "method": {"name": "r²SCAN, with Bader's analysis of the density", "program": "our DFT code", "known_error": "In our tests on over 100 crystals, our DFT code's and VASP's mean charges of an element differed by 0.01 e in the median, and by about 0.3 e at most, in perchlorates, where our DFT code's match a calculation with all the electrons."}, "notes": ["A Bader charge is not an oxidation state: in a salt it's usually smaller, and in an alloy it also counts how the atoms share the space.", "Our own script averages the atoms' charges, and gives any maximum of the density on a bond between two like atoms of a non-metal or metalloid to those atoms.", "Electrons between the atoms, as in an electride, count as an atom's unless the density has a maximum there.", "The remaining notes are on the crystal's structure and ground state.", "r²SCAN puts the magnetic metals Cr, Fe and Co too low in energy beside many of their compounds, so one that has been made can seem unstable, most of all where that element is among its competing phases.", "r²SCAN can give a metal moments that are too large, or that the real one lacks, and can choose the wrong order."], "structure": {"cell": {"a": 4.886, "b": 9.06, "c": 4.113}, "sites": [["Co", "8g", 0.2491, 0.0694, 0.25], ["Ni", "4c", 0, 0.3264, 0.25], ["Ga", "4c", 0, 0.819, 0.25]], "relaxed_in": "r²SCAN", "starting_structure": "a calculated one from the Open Quantum Materials Database"}, "values": {"mean_charges_e": {"Co": 0.02, "Ni": -0.32, "Ga": 0.27}, "mean_basin_volumes_Å3": {"Co": 11.1, "Ni": 11.6, "Ga": 11.6}}, "ground_state": {"method": "r²SCAN", "program": "our DFT code", "energy_above_hull_meV_per_atom": 84, "magnetic_order": "antiferromagnetic"}, "run_times": {"this_property": ["Our DFT code, r²SCAN single point with Bader charges (16 atoms, 504 k-points, spin-polarised): 1.7 min on 16 vCPUs (Intel Xeon)."]}}